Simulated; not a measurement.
{"formula": "C16H14N2O", "space_group": "P-1", "property": "Bader charges", "method": {"name": "r²SCAN+rVV10, with Bader's analysis of the density", "program": "our DFT code", "known_error": "In our tests on over 100 crystals, our DFT code's and VASP's mean charges of an element differed by 0.01 e in the median, and by about 0.3 e at most, in perchlorates, where our DFT code's match a calculation with all the electrons."}, "notes": ["Sites are numbered by element in the order of the structure's list, and are given only where an element's atoms differ by 0.05 e or more.", "A Bader charge is not an oxidation state: in a salt it's usually smaller, and in an alloy it also counts how the atoms share the space.", "Our own script averages the atoms' charges, and gives any maximum of the density on a bond between two like atoms of a non-metal or metalloid to those atoms.", "The remaining notes are on the crystal's structure and ground state.", "In a crystal of molecules, the gap in r²SCAN+rVV10 was typically 35 to 45% narrower than by G₀W₀ in our tests."], "structure": {"cell": {"a": 7.244, "b": 8.988, "c": 10.16, "alpha": 67.01, "beta": 89.2, "gamma": 82.59}, "sites": [["C", "2i", 0.0007, 0.2323, 0.4281], ["C", "2i", 0.0136, 0.7904, 0.1898], ["C", "2i", 0.0626, 0.5878, 0.6567], ["C", "2i", 0.0845, 0.9335, 0.1758], ["C", "2i", 0.1255, 0.6446, 0.2615], ["C", "2i", 0.2, 0.231, 0.4777], ["C", "2i", 0.2611, 0.9269, 0.2315], ["C", "2i", 0.2691, 0.372, 0.3515], ["C", "2i", 0.3039, 0.6362, 0.319], ["C", "2i", 0.3101, 0.3682, 0.1017], ["C", "2i", 0.3616, 0.8459, 0.8002], ["C", "2i", 0.3696, 0.3145, 0.2443], ["C", "2i", 0.3738, 0.7786, 0.3035], ["C", "2i", 0.4148, 0.3151, 0.0082], ["C", "2i", 0.4214, 0.7922, 0.9429], ["C", "2i", 0.465, 0.7925, 0.7075], ["H", "2i", 0.0016, 0.8333, 0.6429], ["H", "2i", 0.0037, 0.0508, 0.1166], ["H", "2i", 0.0925, 0.8172, 0.485], ["H", "2i", 0.1224, 0.2064, 0.855], ["H", "2i", 0.183, 0.4528, 0.063], ["H", "2i", 0.196, 0.2623, 0.5715], ["H", "2i", 0.2353, 0.9312, 0.7607], ["H", "2i", 0.2885, 0.1151, 0.5025], ["H", "2i", 0.314, 0.0392, 0.2165], ["H", "2i", 0.3414, 0.8348, 0.0153], ["H", "2i", 0.3684, 0.3593, 0.8969], ["H", "2i", 0.417, 0.8332, 0.5965], ["H", "2i", 0.4768, 0.5478, 0.616], ["H", "2i", 0.5126, 0.7741, 0.3441], ["O", "2i", 0.2205, 0.5142, 0.6771], ["N", "2i", 0.0945, 0.4832, 0.2938], ["N", "2i", 0.3824, 0.4754, 0.389]], "relaxed_in": "r²SCAN+rVV10", "starting_structure": "a measured one from the Crystallography Open Database"}, "values": {"mean_charges_e": {"C": 0.16, "H": 0.09, "O": -1.25, "N": -1.23}, "charges_of_unlike_sites_e": {"C1": -0.03, "C2": -0.01, "C3": 1.5, "C4": -0.05, "C5": 0.34, "C6": 0.0, "C7": -0.05, "C8": 0.69, "C9": 0.42, "C10": -0.04, "C11": -0.05, "C12": -0.05, "C13": -0.02, "C14": -0.04, "C15": -0.04, "C16": -0.06, "H1": 0.04, "H2": 0.04, "H3": 0.07, "H4": 0.08, "H5": 0.05, "H6": 0.05, "H7": 0.04, "H8": 0.02, "H9": 0.07, "H10": 0.07, "H11": 0.09, "H12": 0.03, "H13": 0.48, "H14": 0.06, "N1": -1.28, "N2": -1.19}, "mean_basin_volumes_Å3": {"C": 10.1, "H": 6.4, "O": 18.0, "N": 11.9}}, "ground_state": {"method": "r²SCAN+rVV10", "program": "our DFT code", "energy_above_hull_meV_per_atom": 172, "magnetic_order": "none"}, "notes_on_the_results": {"notes": ["The basins leave out 3% of the cell, where the density is under 0.001 electrons per bohr³."]}, "run_times": {"this_property": ["Our DFT code, r²SCAN+rVV10 single point with Bader charges (66 atoms, 72 k-points): 40 s on 16 vCPUs (Intel Xeon)."]}}